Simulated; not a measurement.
{"formula": "LuOsO4", "space_group": "P-1", "property": "electric field gradients and quadrupole couplings", "method": {"name": "r²SCAN", "program": "dft", "known_error": "These runs use the DFT code's usual PAW data, as the ground state did."}, "notes": ["The gradients are for atoms at rest. Vzz is the tensor's principal value of largest size. A coupling is the size of eQVzz/h, for the isotope's tabulated quadrupole moment Q (Stone, IAEA, INDC(NDS)-0833, 2021). A site's number counts its element's sites in the structure's order.", "Spin–orbit coupling is left out, which can move the gradients at and beside Lu and Os. In our tests it moved some heavy elements' by next to nothing, and Bi's in Bi₂Se₃ by over half.", "The gradients are those of the magnetic state, whose order, uneven filling of the orbitals or slight distortion can give a site a gradient or an asymmetry that the structure's symmetry forbids. Where it makes a site's atoms differ, the largest is given. An NQR line leaves out the hyperfine field of that order, which would split it.", "The gradient at Os depends on how its open d shell is filled, which spin–orbit coupling, left out here, can change. In our tests on four salts of Fe with nearly degenerate d orbitals, the splittings were mostly 1.6 to 3 times too large.", "The remaining notes are on the crystal's structure and ground state.", "With spin–orbit coupling a gap in r²SCAN is usually too narrow, so it needn't be nearer the real one than the gap without.", "The magnetic orders were compared without spin–orbit coupling, which is strong on Os, and can change which is lowest.", "r²SCAN can choose the wrong magnetic order, or give one to a crystal that really has none."], "caution": "Some of these results are doubtful; see the notes after them.", "values": {"sites": {"Lu1": {"Vzz_1e21_V_per_m2": 11.1, "asymmetry": 0.83, "isotope": "175Lu", "quadrupole_coupling_size_MHz": 939, "highest_NQR_line_MHz": 186}, "Lu2": {"Vzz_1e21_V_per_m2": -20.1, "asymmetry": 0.96, "isotope": "175Lu", "quadrupole_coupling_size_MHz": 1698, "highest_NQR_line_MHz": 328}, "Os1": {"Vzz_1e21_V_per_m2": -12.3, "asymmetry": 0.49, "Vzz_axis": "towards a neighbouring O", "isotope": "189Os", "quadrupole_coupling_size_MHz": 256, "highest_NQR_line_MHz": 133}, "Os2": {"Vzz_1e21_V_per_m2": 6.54, "asymmetry": 0.94, "Vzz_axis": "at 64° to its shortest bond (to O)", "isotope": "189Os", "quadrupole_coupling_size_MHz": 136, "highest_NQR_line_MHz": 77.4}, "O1": {"Vzz_1e21_V_per_m2": 6.3, "asymmetry": 0.13, "isotope": "17O", "quadrupole_coupling_size_MHz": 3.9, "highest_NQR_line_MHz": 1.17}, "O2": {"Vzz_1e21_V_per_m2": 6.94, "asymmetry": 0.2, "isotope": "17O", "quadrupole_coupling_size_MHz": 4.3, "highest_NQR_line_MHz": 1.28}, "O3": {"Vzz_1e21_V_per_m2": 5.84, "asymmetry": 0.45, "isotope": "17O", "quadrupole_coupling_size_MHz": 3.62, "highest_NQR_line_MHz": 1.05}, "O4": {"Vzz_1e21_V_per_m2": 8.54, "asymmetry": 0.24, "isotope": "17O", "quadrupole_coupling_size_MHz": 5.28, "highest_NQR_line_MHz": 1.57}, "O5": {"Vzz_1e21_V_per_m2": 7.81, "asymmetry": 0.17, "isotope": "17O", "quadrupole_coupling_size_MHz": 4.83, "highest_NQR_line_MHz": 1.44}, "O6": {"Vzz_1e21_V_per_m2": 7.45, "asymmetry": 0.18, "isotope": "17O", "quadrupole_coupling_size_MHz": 4.61, "highest_NQR_line_MHz": 1.38}, "O7": {"Vzz_1e21_V_per_m2": 5.83, "asymmetry": 0.12, "isotope": "17O", "quadrupole_coupling_size_MHz": 3.61, "highest_NQR_line_MHz": 1.08}, "O8": {"Vzz_1e21_V_per_m2": 6.15, "asymmetry": 0.1, "isotope": "17O", "quadrupole_coupling_size_MHz": 3.81, "highest_NQR_line_MHz": 1.14}}}, "structure": {"cell": {"a": 5.252, "b": 7.31, "c": 7.479, "alpha": 81.03, "beta": 86.83, "gamma": 89.25}, "sites": [["Lu", "2i", 0.2006, 0.3922, 0.332], ["Lu", "2i", 0.2618, 0.8857, 0.3747], ["Os", "2i", 0.2415, 0.2989, 0.8344], ["Os", "2i", 0.284, 0.8035, 0.8349], ["O", "2i", 0.0162, 0.8856, 0.6698], ["O", "2i", 0.0479, 0.3251, 0.6096], ["O", "2i", 0.0805, 0.8043, 0.0537], ["O", "2i", 0.1435, 0.5579, 0.8278], ["O", "2i", 0.3924, 0.0562, 0.8227], ["O", "2i", 0.3967, 0.3009, 0.0647], ["O", "2i", 0.4528, 0.6224, 0.3022], ["O", "2i", 0.4963, 0.1796, 0.3951]], "relaxed_in": "r²SCAN", "starting_structure": "a guess, made by putting other elements into another crystal's structure, and relaxing or resizing it with learned potentials"}, "ground_state": {"method": "r²SCAN", "program": "dft", "energy_above_hull_meV_per_atom": 0, "magnetic_order": "antiferromagnetic"}, "notes_on_the_results": {"notes": ["By Löwdin's projections in the DFT code, Os1's d orbitals hold 5.71 electrons, and dxy + dx²−y² − (dxz + dyz)/2 − dz² is 0.00, with z along the axis of Vzz; Os2's d orbitals hold 5.72 electrons, and dxy + dx²−y² − (dxz + dyz)/2 − dz² is 0.00, with z along the axis of Vzz. These counts move charge from anions to cations, so they compare only between sites with like neighbours, and to about 0.03 electron. A positive imbalance makes Vzz more positive, but uneven p orbitals, which aren't counted, often outweigh it.", "We haven't compared a gradient at Os1 and Os2 with measurement, so the known error doesn't cover it.", "Where the asymmetry is near 1, Vzz's sign and axis say little.", "The remaining notes are on the crystal's structure and ground state.", "The ground state's band edges weren't searched for again with spin–orbit coupling, so its gap with that may be too wide.", "Without a U, the gap in r²SCAN of a compound with moments on an open d shell can be several times too narrow."]}, "run_times": {"this_property": ["r²SCAN single point with electric field gradients (48 atoms, 96 k-points, spin-polarised): 4.5 min on 16 vCPUs (Intel Xeon).", "r²SCAN single point (48 atoms, 96 k-points, spin-polarised): 6.8 min on 16 vCPUs (Intel Xeon).", "Together these used 3.0 vCPU-hours."]}}